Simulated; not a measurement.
{"formula": "Na2AmO3", "space_group": "C2/c", "property": "magnetic ground state among collinear orders", "method": {"name": "r²SCAN", "program": "dft", "known_error": "On compounds of Ce, Yb and the actinides in our tests, it told rightly whether a magnet has a net moment or is an antiferromagnet in 29 of 41, and gave moments to 30 of 43 that have no magnetic order."}, "notes": ["The moments are spins alone, and a site's is that within a sphere whose radius is about 0.4 of its atom's shortest bond.", "A label such as Am1 counts that element's sites, in the structure's order.", "The values with spin–orbit coupling rest on a further run, with no atom moved and the spins started along c. All the others leave it out.", "Nearly all the compounds of Am from which the hull is built are copies of like elements' compounds, so a missing competing phase is likelier than usual.", "A partly filled 5f shell has several states in r²SCAN, and a calculation can end in one that is up to 0.1 eV per atom above the lowest, with another gap and another ranking of the magnetic orders. In our tests against measurement, r²SCAN bound trivalent americium too weakly, by about 0.8 eV for each Am atom, and tetravalent by 0.4. So it can make americium divalent where it really isn't.", "The moments on americium are the spins alone, without the orbital moment, which opposes the spin and is usually as large or larger. The real moments on americium, and their order, may be quite different, or they may vanish.", "r²SCAN puts the filled 5f levels of americium too high and the empty ones too low, so the real gap may be much wider than r²SCAN's, as it was by 1.5 to 2 eV in our tests of three dioxides."], "caution": "Some of these results are doubtful; see the notes after them.", "structure": {"cell": {"a": 5.937, "b": 10.288, "c": 11.044, "beta": 100.1}, "sites": [["Na", "4c", 0.25, 0.25, 0], ["Na", "4e", 0, 0.5851, 0.25], ["Na", "8f", 0.235, 0.4221, 0.5002], ["Am", "4e", 0, 0.2539, 0.25], ["Am", "4e", 0, 0.9199, 0.25], ["O", "8f", 0.1018, 0.0807, 0.1429], ["O", "8f", 0.1352, 0.404, 0.1372], ["O", "8f", 0.1477, 0.2328, 0.6434]], "relaxed_in": "r²SCAN", "starting_structure": "a guess, made by putting other elements into another crystal's structure, with its cell estimated from like compounds, by learned potentials and a fit to DFT's volumes"}, "values": {"magnetic_order": "ferromagnetic", "kind_of_order_is_decided_in_this_method": false, "net_moment_μB_per_formula_unit": 5.0, "magnetisation_T": 0.7, "site_moments_μB": {"Am1": 4.68, "Am2": 4.65, "O1": -0.11, "O2": -0.07, "O3": -0.12}, "with_spin_orbit": {"sizes_of_spin_moments_μB": {"Am": 4.45}, "net_spin_moment_μB_per_formula_unit": 4.84}, "without_it_on_the_same_k_points": {"sizes_of_spin_moments_μB": {"Am": 4.66}, "net_spin_moment_μB_per_formula_unit": 5.0}, "list_of_orders": [{"order": "parallel spins", "energy_meV_per_magnetic_atom": 0}, {"order": "spins opposed in none of the Am1–Am2 pairs at 3.43 Å, half of the Am2–Am2 pairs at 5.76 Å and none of the Am1–Am2 pairs at 6.86 Å", "energy_meV_per_magnetic_atom": 0.4}, {"order": "spins opposed in none of the Am1–Am2 pairs at 3.43 Å, all of the Am2–Am2 pairs at 5.76 Å and none of the Am1–Am2 pairs at 6.86 Å", "energy_meV_per_magnetic_atom": 0.7}, {"order": "spins opposed in all of the Am1–Am2 pairs at 3.43 Å, all of the Am2–Am2 pairs at 5.76 Å and all of the Am1–Am2 pairs at 6.86 Å", "energy_meV_per_magnetic_atom": 118}]}, "ground_state": {"method": "r²SCAN", "program": "dft", "energy_above_hull_meV_per_atom": 0}, "notes_on_the_results": {"notes": ["By their coarse meshes of k-points, the list's energies can be several meV off.", "The magnetic order is undecided, since the lowest states are too close to rank with confidence. One of them has opposed spins and no net moment, and the values are for another.", "This is the lowest state found from 23 collinear starts. The list's distances and energies, per Am, are from rougher runs with fewer k-points, on the structure relaxed from parallel spins. With the full k-points, and relaxed only where that promised a gain, the best other state lies 0.4 meV per Am higher. The list leaves out further states, from +38 up."]}}